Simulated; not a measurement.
{"formula": "NiAmAtO6", "space_group": "P312", "property": "magnetic ground state among collinear orders", "method": {"name": "r²SCAN+U (U = 2.4 eV on Ni)", "program": "dft", "known_error": "On oxides and halides with a U in our tests, it told rightly whether a magnet has a net moment or is an antiferromagnet in 158 of 184, missed measured ordered moments by 0.3 μB on average, and gave an order to 10 of 11 that really have none."}, "notes": ["The moments are spins alone, and a site's is that within a sphere whose radius is about 0.4 of its atom's shortest bond.", "The values with spin–orbit coupling rest on a further run, with no atom moved and the spins started along c. All the others leave it out.", "The polarisation is averaged over about 0.1 eV.", "Nearly all the compounds of Am and At from which the hull is built are copies of like elements' compounds, so a missing competing phase is likelier than usual.", "Spin–orbit coupling, left out unless a result names it, is strong in At. In our r²SCAN tests it raised four astatides' formation energies by 0.2 eV per At atom, lowered KAtF₄'s by as much, and narrowed the astatides' gaps by up to 0.9 eV.", "A partly filled 5f shell has several states in r²SCAN, and a calculation can end in one that is up to 0.1 eV per atom above the lowest, with another gap and another ranking of the magnetic orders. In our tests against measurement, r²SCAN bound trivalent americium too weakly, by about 0.8 eV for each Am atom, and tetravalent by 0.4. So it can make americium divalent where it really isn't.", "The moments on americium are the spins alone, without the orbital moment. In trivalent americium, the usual kind, the orbital moment cancels the spin, so americium may really have no moment.", "The fillings of the 5f orbitals in these states weren't compared, so some of the difference between them may not be a coupling of the spins.", "The ground state's two gaps alone don't show whether spin–orbit coupling has inverted the bands."], "caution": "Some of these results are doubtful; see the notes after them.", "values": {"magnetic_order": "ferromagnetic", "kind_of_order_is_decided_in_this_method": true, "net_moment_μB_per_formula_unit": 6.0, "magnetisation_T": 0.6, "site_moments_μB": {"Ni": 1.61, "Am": 4.36, "O": -0.1}, "spin_polarisation_at_fermi_level_percent": 88, "whole_band_gap_of_the_insulating_spin_eV": 2.6, "with_spin_orbit": {"sizes_of_spin_moments_μB": {"Ni": 1.62, "Am": 4.11}, "net_spin_moment_μB_per_formula_unit": 5.86}, "without_it_on_the_same_k_points": {"sizes_of_spin_moments_μB": {"Ni": 1.61, "Am": 4.36}, "net_spin_moment_μB_per_formula_unit": 6.0}, "list_of_orders": [{"order": "parallel spins", "energy_meV_per_magnetic_atom": 0}, {"order": "spins opposed in 1/3 of the Am–Ni pairs at 3.90 Å, 2/3 of the Ni–Ni pairs at 5.30 Å and 2/3 of the Am–Ni pairs at 6.58 Å", "energy_meV_per_magnetic_atom": 27}, {"order": "spins opposed in 1/3 of the Am–Ni pairs at 3.90 Å, 2/3 of the Ni–Ni pairs at 5.30 Å and all of the Am–Ni pairs at 6.58 Å", "energy_meV_per_magnetic_atom": 28}, {"order": "Am opposed to Ni (spins opposed in all of the Am–Ni pairs at 3.90 Å, none of the Ni–Ni pairs at 5.30 Å and all of the Am–Ni pairs at 6.58 Å)", "energy_meV_per_magnetic_atom": 74}]}, "structure": {"cell": {"a": 5.299, "c": 4.825}, "sites": [["Ni", "1a", 0, 0, 0], ["Am", "1d", "1/3", "2/3", 0.5], ["At", "1e", "2/3", "1/3", 0], ["O", "6l", 0.3226, -0.0023, 0.7621]], "relaxed_in": "r²SCAN+U (U = 2.4 eV on Ni)", "starting_structure": "a guess, made by putting other elements into another crystal's structure, with its cell estimated from like compounds, by learned potentials and a fit to DFT's volumes"}, "ground_state": {"method": "r²SCAN+U", "program": "dft", "energy_above_hull_meV_per_atom": 99}, "notes_on_the_results": {"notes": ["By their coarse meshes of k-points, the list's energies can be several meV off.", "This is the lowest state found from seven collinear starts. The list's distances and energies, per Ni or Am atom, are from rougher runs with fewer k-points, on the structure relaxed from parallel spins. With the two compared states relaxed and with the full k-points, the best other state of short period (spins opposed in 1/3 of the Am–Ni pairs at 3.90 Å, 2/3 of Ni–Ni at 5.30 Å and all of Am–Ni at 6.58 Å) lies 24 meV per Ni or Am atom higher. An order that turns over less often, as with two layers up and two down, or unevenly, as with one spin in four, lies closer to parallel spins, at +23 meV per Ni or Am atom with the full k-points, but isn't counted as the best other state. The list leaves out further states, from +38 up.", "The electrons with a U may settle in several states, and this is the lowest that a search found in this cell.", "It is a half-metal, with its gap in the minority spin. The polarisation's average reaches an edge of that gap, so the polarisation isn't a half-metal's 100% in the other spin, and the crystal may only be near one. r²SCAN puts the filled 5f levels of americium too high and the empty ones too low, which can close a gap, and then makes its magnetic order and spin polarisation unreliable.", "The crystal comes out as a metal with its U, which suits insulators: a U favours moments, and an order of charges or orbitals that would open a gap can be missed."]}}